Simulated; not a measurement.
{"formula": "PtCuZn2", "space_group": "I4/mmm", "property": "plasma frequency and Fermi velocity", "method": {"name": "r²SCAN", "program": "The DFT code and BoltzTraP2 26.3.1", "known_error": "In our tests on 28 metals, its plasma frequencies missed the measured ones by 13% in the median and were mostly too high, most of all in the magnets Fe and FeSn, at 1.7 and 2.6 times the measured."}, "notes": ["BoltzTraP2 interpolated the bands from 330 irreducible k-points. The sums over the Fermi surface are at 300 K, without spin–orbit coupling. The plasma frequency is Drude's, unscreened. All electrons are taken to have one mean free path λ, which isn't calculated. Correlations that make electrons heavier are left out."], "structure": {"cell": {"a": 3.816, "c": 7.358}, "sites": [["Pt", "2a", 0, 0, 0], ["Cu", "2b", 0, 0, 0.5], ["Zn", "4d", 0, 0.5, 0.25]], "relaxed_in": "r²SCAN", "starting_structure": "a calculated one from the Alexandria database"}, "values": {"plasma_frequency_eV": 7.51, "rms_fermi_velocity_1e5_m_per_s": 10.0, "resistivity_times_mean_free_path_1e-16_ohm_m2": 9.34, "lowest_plasma_frequency_eV": 6.66, "highest_plasma_frequency_eV": 8.99, "resistivity_times_mean_free_path_along_best_axis_1e-16_ohm_m2": 7.08, "resistivity_times_mean_free_path_along_worst_axis_1e-16_ohm_m2": 11.1}, "ground_state": {"method": "r²SCAN", "program": "dft", "energy_above_hull_meV_per_atom": 0, "magnetic_order": "none"}, "notes_on_the_results": {"notes": ["The plasma frequency is 6.66 eV in the ab plane and 8.99 along c, with a root mean square of 7.51. On their own k-mesh, these sums have 0.29 states per eV and atom at the Fermi level.", "The resistivity times λ is 11.1 × 10⁻¹⁶ Ω m² in the ab plane and 7.08 along c, with a harmonic mean of 9.34."]}, "run_times": {"this_property": ["r²SCAN single point with band energies, 3 runs (4 atoms, 800 k-points): from 9 s (bands at 163 k-points) to 12 s (bands at 330 k-points) on 4 vCPUs, summing to 32 s.", "BoltzTraP2, band interpolation and Boltzmann transport, 2 runs (4 atoms, 3 bands): 10 s (163 irreducible k-points) and 11 s (330 irreducible k-points) on 4 vCPUs (AMD EPYC).", "Together these used 3.5 vCPU-minutes."]}}